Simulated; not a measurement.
{"material": "amorphous Si₀.₇Mg₀.₃O₁.₀₃N₀.₄₄ on monolayer MoS₂", "family": "amorphous insulators on monolayer channels", "design": {"channel": "MoS2", "host": "Si", "guest": "Mg", "share": 0.3, "nitrogen": 0.3}, "what": "one periodic stack of amorphous Si₀.₇Mg₀.₃O₁.₀₃N₀.₄₄ and monolayer MoS₂, with two interfaces", "formula": "Mg17Mo12H8N26O60S24Si39", "method": "A stack is periodic, with one perfect trigonal prismatic sheet of 12 formula units between the two faces of a film of the insulator. The film was melted and quenched alone by the learned potential PET-MAD, with every mass set to 25 u, and four hydrogens on each face, which extra anions balance (two H₂O in an oxide). Restraints kept it within 21 Å, the anions apart, and each hydrogen on an anion near its face. That potential, with D3's dispersion, laid the sheet on the film and set the stack's height. Then r²SCAN+rVV10 relaxed its atoms for up to about eight steps at Γ, and r²SCAN at one other k-point lined up the sheet and the film's middle by the potentials at their atoms. The insulator's edges are medians over 6 cells of the glass alone, which PET-MAD quenched and r²SCAN relaxed. They are from PBE0 with 1/ε∞ of exact exchange, in one snapshot of PET-MAD's zero-point and 300 K vibrations. The sheet is cut from the 2H crystal, as r²SCAN+rVV10 relaxes that. Its edges are the free sheet's in HSE06, each moved as spin–orbit coupling moves r²SCAN's. The code is our DFT code, but for the crystal, the spin–orbit shifts and the glass's ε∞, which are VASP's.", "check_against_measurements": {"summary": "This method failed its check, against 20 barriers for holes by photoemission on MoS₂ and WS₂ of one or more layers. A change of insulator was 1.31 eV off (root mean square), where 0.5 was allowed and predicting no change gives 1.28. The values were 1.0 eV off, and the worst, one each of TiO₂ and ZnO, 2.5 eV. Three changes of channel on silica were 0.95 eV off, against 0.57. Six conduction edges by internal photoemission were from 0.4 eV too low to 1.4 eV too high. These figures are from before hydrogen was tethered to the anions in the melt. The channel's gap, which the barrier for electrons subtracts, is unchecked, as are the density, the permittivity and the bonds.", "properties": {}}, "caveats": ["The barriers rest on the dipoles of the film's faces, which the potential and the assumed amount of hydrogen set, and the standard errors leave that out. The potential feels no long-range field, and nothing keeps a film unpolarised. So a stack's barriers are for the film's middle, between faces whose own can differ by 2 eV. An insulator that is grown on a sheet may meet it quite differently, and its screening of the sheet's gap isn't included.", "A stack has a gap if r²SCAN gives it over 0.3 eV at its one k-point. The others are averaged in, and the mean is unsound if they are the majority.", "By our own rule, a cell is partly crystallised if its cations' strongest Bragg peak is over half a perfect crystal's. Glassy ones have 0.15 to 0.4 of it, and some lie between.", "The hybrid's gaps of these glasses can miss those of real films by about 2 eV either way. Silica's is 9.9 eV against a measured 8.9 (Afanas'ev and Stesmans, 2000).", "The quick quench leaves defects in some films, such as molecules of water, or silicon with under four anions."], "against_photoemission": "This very pair wasn't compared. In the check's SiO₂ on monolayer MoS₂, the insulator's conduction edge over the channel's valence edge is 1.41 eV above one group's measured value. In the check's SiO₂ on multilayer MoS₂, the insulator's conduction edge over the channel's valence edge is 0.97 eV above one group's measured value. Nitrogen moves the valence edge, and this design may miss by another amount.", "this_stack": {"electron_barrier_ev": 2.809, "hole_barrier_ev": 1.349, "r2scan_gap_at_one_k_point_ev": 1.486}, "mean_of_all_stacks": {"electron_barrier_ev": 2.548, "hole_barrier_ev": 1.61, "percent_with_a_gap": 68.75}, "partly_crystallised": false, "strongest_bragg_peak_of_the_cations": 0.177, "closest_pair_across_without_hydrogen": {"atoms": "S–O", "angstrom": 2.95}, "hydrogens_on_no_anion": 0, "quench_ps": 14.7, "structure_from_learned_potential": {"lattice_angstrom": [[11.0, 0.0, 0.0], [-5.5, 9.526, 0.0], [0.0, 0.0, 26.7]], "sites_fractional": [["Mo", 0.1805, 0.6752, 0.0519], ["S", 0.8476, 0.3422, 0.9942], ["S", 0.8472, 0.3414, 0.1105], ["Mo", 0.3466, 0.0087, 0.0519], ["S", 0.0135, 0.6757, 0.994], ["S", 0.0154, 0.6777, 0.1099], ["Mo", 0.181, 0.1755, 0.0524], ["S", 0.8477, 0.8435, 0.9953], ["S", 0.8483, 0.8434, 0.1112], ["Mo", 0.3473, 0.5084, 0.0528], ["S", 0.0143, 0.1757, 0.9944], ["S", 0.0151, 0.1764, 0.1109], ["Mo", 0.5137, 0.8409, 0.0523], ["S", 0.1811, 0.5083, 0.9942], ["S", 0.1805, 0.5097, 0.1106], ["Mo", 0.5132, 0.3418, 0.0528], ["S", 0.1808, 0.0095, 0.9936], ["S", 0.1812, 0.0093, 0.1105], ["Mo", 0.6807, 0.6757, 0.0533], ["S", 0.3478, 0.3426, 0.9944], ["S", 0.3469, 0.3419, 0.111], ["Mo", 0.8483, 0.0095, 0.053], ["S", 0.5142, 0.6734, 0.995], ["S", 0.5133, 0.6755, 0.1111], ["Mo", 0.68, 0.1753, 0.0524], ["S", 0.3474, 0.8418, 0.9937], ["S", 0.3467, 0.8421, 0.1101], ["Mo", 0.8474, 0.5089, 0.0525], ["S", 0.5137, 0.1762, 0.9941], ["S", 0.5127, 0.1745, 0.1106], ["Mo", 0.0145, 0.8434, 0.0523], ["S", 0.6801, 0.5087, 0.995], ["S", 0.6803, 0.5085, 0.1113], ["Mo", 0.0145, 0.3422, 0.0525], ["S", 0.6818, 0.0091, 0.9945], ["S", 0.6801, 0.0086, 0.1107], ["Mg", 0.9985, 0.7504, 0.7338], ["Mg", 0.7666, 0.6279, 0.8231], ["Si", 0.668, 0.2391, 0.3372], ["O", 0.1166, 0.3107, 0.4749], ["N", 0.096, 0.9297, 0.4106], ["N", 0.2769, 0.5756, 0.5261], ["O", 0.0721, 0.6463, 0.5064], ["O", 0.2216, 0.8109, 0.7677], ["O", 0.6089, 0.078, 0.3551], ["O", 0.5894, 0.6902, 0.2325], ["Si", 0.615, 0.781, 0.2861], ["Si", 0.6387, 0.0741, 0.8216], ["N", 0.8217, 0.3509, 0.3671], ["O", 0.7477, 0.3376, 0.6932], ["O", 0.7369, 0.9491, 0.4793], ["N", 0.3166, 0.861, 0.54], ["Si", 0.2216, 0.4362, 0.3533], ["O", 0.1678, 0.4749, 0.7522], ["N", 0.5589, 0.3111, 0.3367], ["N", 0.7249, 0.7142, 0.8858], ["Si", 0.6769, 0.1957, 0.6593], ["O", 0.4887, 0.2907, 0.8406], ["O", 0.572, 0.8325, 0.6292], ["Si", 0.5077, 0.9077, 0.3514], ["Si", 0.2693, 0.3584, 0.4487], ["N", 0.2852, 0.6014, 0.6335], ["O", 0.7943, 0.0888, 0.8315], ["O", 0.2985, 0.7343, 0.4479], ["O", 0.3436, 0.8615, 0.3546], ["N", 0.4685, 0.3734, 0.261], ["Si", 0.9122, 0.449, 0.6812], ["N", 0.5452, 0.8175, 0.3962], ["Si", 0.2418, 0.9577, 0.6868], ["O", 0.1593, 0.7561, 0.2459], ["O", 0.0135, 0.0828, 0.7921], ["O", 0.247, 0.8988, 0.8575], ["Si", 0.194, 0.4932, 0.8153], ["Si", 0.6325, 0.286, 0.8373], ["O", 0.89, 0.1673, 0.5329], ["Si", 0.0616, 0.3322, 0.7194], ["Si", 0.6233, 0.3721, 0.2757], ["N", 0.1263, 0.3213, 0.5796], ["Mg", 0.3673, 0.8061, 0.8686], ["N", 0.6158, 0.6005, 0.7703], ["N", 0.6918, 0.517, 0.5964], ["N", 0.522, 0.6866, 0.4735], ["N", 0.5345, 0.5832, 0.6674], ["N", 0.9733, 0.7149, 0.8098], ["Si", 0.5352, 0.4859, 0.6166], ["O", 0.5156, 0.8477, 0.2955], ["O", 0.9748, 0.875, 0.2548], ["Si", 0.4054, 0.6744, 0.4272], ["Si", 0.6682, 0.6668, 0.7121], ["O", 0.2375, 0.5505, 0.3155], ["Si", 0.9216, 0.9114, 0.3038], ["O", 0.2665, 0.0334, 0.6288], ["O", 0.0224, 0.0538, 0.3374], ["O", 0.519, 0.794, 0.8951], ["Si", 0.3937, 0.2829, 0.3189], ["O", 0.525, 0.166, 0.6438], ["Mg", 0.2637, 0.8865, 0.4146], ["Si", 0.4344, 0.021, 0.5153], ["N", 0.4552, 0.5581, 0.5791], ["Si", 0.0658, 0.221, 0.5277], ["Mg", 0.4377, 0.4078, 0.7952], ["Si", 0.2417, 0.4905, 0.5845], ["O", 0.8308, 0.1915, 0.441], ["Si", 0.4117, 0.1709, 0.6089], ["O", 0.7208, 0.5441, 0.2646], ["O", 0.5707, 0.6347, 0.3181], ["N", 0.0094, 0.3754, 0.6684], ["O", 0.608, 0.1471, 0.8724], ["O", 0.8528, 0.0129, 0.6438], ["N", 0.6926, 0.267, 0.2719], ["Si", 0.4603, 0.6643, 0.6326], ["O", 0.3633, 0.0386, 0.4638], ["Si", 0.1376, 0.118, 0.7492], ["Si", 0.1527, 0.0784, 0.3732], ["O", 0.0167, 0.6171, 0.329], ["O", 0.9341, 0.5327, 0.2164], ["Mg", 0.204, 0.6349, 0.6967], ["Mg", 0.5076, 0.7136, 0.781], ["O", 0.9246, 0.247, 0.7562], ["Mg", 0.9358, 0.2153, 0.6157], ["O", 0.1341, 0.236, 0.7119], ["Si", 0.6964, 0.9346, 0.6687], ["Mg", 0.3298, 0.0959, 0.8325], ["Si", 0.9301, 0.3142, 0.4037], ["N", 0.8248, 0.7011, 0.6846], ["N", 0.1115, 0.9774, 0.7136], ["O", 0.9632, 0.7862, 0.6005], ["N", 0.91, 0.6341, 0.4201], ["O", 0.2961, 0.349, 0.3333], ["O", 0.9212, 0.5421, 0.6303], ["Si", 0.6619, 0.8178, 0.4424], ["Si", 0.93, 0.5312, 0.3762], ["N", 0.1652, 0.6204, 0.8382], ["Si", 0.4272, 0.5596, 0.516], ["Si", 0.2452, 0.7057, 0.5083], ["O", 0.6868, 0.833, 0.7155], ["Si", 0.9276, 0.5476, 0.4729], ["O", 0.7657, 0.4408, 0.84], ["O", 0.3891, 0.0042, 0.7172], ["O", 0.2251, 0.205, 0.4184], ["N", 0.402, 0.4033, 0.4904], ["Mg", 0.2206, 0.7095, 0.3057], ["Mg", 0.9563, 0.9139, 0.6548], ["O", 0.0928, 0.0916, 0.5249], ["Si", 0.3912, 0.8813, 0.7529], ["O", 0.9796, 0.5566, 0.7278], ["O", 0.8912, 0.7797, 0.342], ["Si", 0.8409, 0.6409, 0.6271], ["O", 0.1721, 0.795, 0.6685], ["O", 0.0701, 0.3305, 0.8356], ["N", 0.502, 0.9183, 0.8027], ["O", 0.6507, 0.2054, 0.7871], ["Mg", 0.7948, 0.4057, 0.5745], ["O", 0.0561, 0.3179, 0.371], ["O", 0.4434, 0.1549, 0.5499], ["Mg", 0.9389, 0.5108, 0.8017], ["O", 0.6671, 0.0592, 0.6867], ["Si", 0.7611, 0.101, 0.4922], ["Mg", 0.5827, 0.3903, 0.5028], ["O", 0.3541, 0.5254, 0.8193], ["O", 0.2834, 0.1927, 0.7802], ["O", 0.7716, 0.908, 0.2966], ["O", 0.0034, 0.4795, 0.4275], ["Si", 0.9245, 0.7907, 0.4019], ["O", 0.2863, 0.1177, 0.3354], ["O", 0.3967, 0.7522, 0.7262], ["N", 0.7841, 0.4351, 0.5015], ["Si", 0.1373, 0.7607, 0.8231], ["O", 0.7665, 0.2347, 0.6079], ["Si", 0.9503, 0.1838, 0.8075], ["N", 0.3065, 0.5015, 0.4098], ["O", 0.4168, 0.3175, 0.6169], ["Mg", 0.1601, 0.8239, 0.5942], ["O", 0.7917, 0.7969, 0.4264], ["Mg", 0.1921, 0.0592, 0.4747], ["Mg", 0.9574, 0.6914, 0.2672], ["O", 0.6052, 0.0764, 0.5068], ["Si", 0.5711, 0.5553, 0.2656], ["H", 0.0342, 0.5863, 0.2086], ["H", 0.2022, 0.8455, 0.2295], ["H", 0.7755, 0.2802, 0.2515], ["H", 0.8871, 0.52, 0.1847], ["H", 0.6384, 0.7284, 0.8873], ["H", 0.7226, 0.6636, 0.918], ["H", 0.5835, 0.8691, 0.9164], ["H", 0.8096, 0.812, 0.8895]]}, "structure_after_r2scan": {"lattice_angstrom": [[11.0, 0.0, 0.0], [-5.5, 9.526, 0.0], [0.0, 0.0, 26.7]], "sites_fractional": [["Mo", 0.1603, 0.6763, 0.0603], ["S", 0.8268, 0.3429, 0.0022], ["S", 0.8266, 0.3424, 0.1188], ["Mo", 0.3269, 0.0093, 0.0604], ["S", 0.9933, 0.6765, 0.0019], ["S", 0.9945, 0.678, 0.1188], ["Mo", 0.1604, 0.1761, 0.0608], ["S", 0.8266, 0.8432, 0.0028], ["S", 0.8275, 0.8436, 0.1196], ["Mo", 0.3271, 0.5093, 0.0609], ["S", 0.9937, 0.1761, 0.0023], ["S", 0.994, 0.1765, 0.1193], ["Mo", 0.4935, 0.842, 0.0604], ["S", 0.1606, 0.5092, 0.002], ["S", 0.1603, 0.5101, 0.119], ["Mo", 0.4931, 0.3422, 0.0611], ["S", 0.1604, 0.01, 0.0019], ["S", 0.1607, 0.0095, 0.1192], ["Mo", 0.6599, 0.6762, 0.0614], ["S", 0.3272, 0.3426, 0.0023], ["S", 0.3267, 0.3426, 0.1195], ["Mo", 0.827, 0.0099, 0.061], ["S", 0.4937, 0.6747, 0.0025], ["S", 0.4925, 0.676, 0.1193], ["Mo", 0.6596, 0.1758, 0.0606], ["S", 0.3275, 0.8426, 0.0017], ["S", 0.3269, 0.8426, 0.1188], ["Mo", 0.8273, 0.51, 0.0608], ["S", 0.4936, 0.1764, 0.0021], ["S", 0.4929, 0.1752, 0.1193], ["Mo", 0.9939, 0.8436, 0.0606], ["S", 0.6598, 0.509, 0.0029], ["S", 0.6601, 0.5092, 0.1197], ["Mo", 0.9939, 0.343, 0.0606], ["S", 0.6606, 0.0096, 0.0023], ["S", 0.6595, 0.0088, 0.1192], ["Mg", 0.0003, 0.7509, 0.7324], ["Mg", 0.7668, 0.6298, 0.8221], ["Si", 0.6783, 0.2415, 0.3344], ["O", 0.1237, 0.315, 0.4714], ["N", 0.1043, 0.9341, 0.4075], ["N", 0.2848, 0.5814, 0.5231], ["O", 0.0801, 0.6514, 0.503], ["O", 0.224, 0.8115, 0.7672], ["O", 0.6213, 0.0803, 0.3517], ["O", 0.6037, 0.6938, 0.2287], ["Si", 0.6278, 0.7842, 0.2824], ["Si", 0.64, 0.0738, 0.8205], ["N", 0.8321, 0.3561, 0.3636], ["O", 0.7502, 0.3375, 0.6915], ["O", 0.7441, 0.9545, 0.4757], ["N", 0.322, 0.8658, 0.5366], ["Si", 0.2307, 0.44, 0.3501], ["O", 0.1697, 0.4752, 0.7514], ["N", 0.568, 0.3122, 0.3331], ["N", 0.69, 0.6738, 0.8887], ["Si", 0.6807, 0.1953, 0.6576], ["O", 0.4888, 0.2891, 0.8403], ["O", 0.5776, 0.8345, 0.627], ["Si", 0.5183, 0.9102, 0.3478], ["Si", 0.2775, 0.3622, 0.446], ["N", 0.2903, 0.6069, 0.6304], ["O", 0.7961, 0.0896, 0.8303], ["O", 0.3075, 0.7396, 0.4443], ["O", 0.3547, 0.8666, 0.3508], ["N", 0.4802, 0.3776, 0.2578], ["Si", 0.9147, 0.45, 0.6799], ["N", 0.5535, 0.8196, 0.3928], ["Si", 0.2446, 0.9585, 0.6853], ["O", 0.1704, 0.7553, 0.2417], ["O", 0.014, 0.0815, 0.79], ["O", 0.2493, 0.899, 0.8569], ["Si", 0.1953, 0.4934, 0.8144], ["Si", 0.6329, 0.2849, 0.8364], ["O", 0.8958, 0.172, 0.5295], ["Si", 0.0638, 0.3331, 0.7184], ["Si", 0.6331, 0.3726, 0.2723], ["N", 0.1292, 0.3276, 0.5763], ["Mg", 0.3684, 0.8032, 0.8661], ["N", 0.6179, 0.5992, 0.7678], ["N", 0.6944, 0.5161, 0.5931], ["N", 0.5292, 0.6905, 0.4707], ["N", 0.5379, 0.5843, 0.6648], ["N", 0.9742, 0.7166, 0.809], ["Si", 0.5385, 0.4865, 0.6143], ["O", 0.5275, 0.8499, 0.2918], ["O", 0.9843, 0.8708, 0.2517], ["Si", 0.4132, 0.6778, 0.4241], ["Si", 0.6712, 0.6664, 0.7097], ["O", 0.2477, 0.5549, 0.3121], ["Si", 0.9325, 0.9114, 0.3004], ["O", 0.271, 0.0332, 0.6267], ["O", 0.0336, 0.0561, 0.3328], ["O", 0.5114, 0.7952, 0.9023], ["Si", 0.4037, 0.2873, 0.316], ["O", 0.5286, 0.1658, 0.6422], ["Mg", 0.2752, 0.8937, 0.4111], ["Si", 0.4416, 0.026, 0.5124], ["N", 0.4608, 0.5604, 0.5765], ["Si", 0.0714, 0.2267, 0.5246], ["Mg", 0.4397, 0.4078, 0.7938], ["Si", 0.2472, 0.4957, 0.5816], ["O", 0.8387, 0.1955, 0.4373], ["Si", 0.416, 0.1714, 0.6071], ["O", 0.7341, 0.5443, 0.2596], ["O", 0.5864, 0.638, 0.3142], ["N", 0.014, 0.3785, 0.6673], ["O", 0.6123, 0.1478, 0.8716], ["O", 0.8572, 0.0138, 0.6425], ["N", 0.7009, 0.2658, 0.2688], ["Si", 0.4647, 0.6664, 0.6302], ["O", 0.3721, 0.0449, 0.4607], ["Si", 0.1389, 0.1182, 0.7473], ["Si", 0.1619, 0.0824, 0.3702], ["O", 0.0276, 0.624, 0.3267], ["O", 0.9609, 0.512, 0.223], ["Mg", 0.2061, 0.6343, 0.6944], ["Mg", 0.5084, 0.711, 0.777], ["O", 0.926, 0.2469, 0.7548], ["Mg", 0.9421, 0.2172, 0.6145], ["O", 0.136, 0.2368, 0.7104], ["Si", 0.7005, 0.9355, 0.6671], ["Mg", 0.3286, 0.0947, 0.8307], ["Si", 0.9396, 0.3187, 0.4005], ["N", 0.8273, 0.7009, 0.6818], ["N", 0.1141, 0.9785, 0.7115], ["O", 0.9673, 0.7845, 0.5977], ["N", 0.9184, 0.638, 0.4174], ["O", 0.3063, 0.3536, 0.3298], ["O", 0.9231, 0.5408, 0.6284], ["Si", 0.6696, 0.821, 0.4399], ["Si", 0.9393, 0.5362, 0.3736], ["N", 0.1654, 0.62, 0.8372], ["Si", 0.4336, 0.5635, 0.5134], ["Si", 0.2529, 0.7107, 0.5049], ["O", 0.6884, 0.832, 0.7137], ["Si", 0.9353, 0.551, 0.4703], ["O", 0.766, 0.4397, 0.8389], ["O", 0.391, 0.0041, 0.7162], ["O", 0.2327, 0.2091, 0.4151], ["N", 0.4091, 0.4075, 0.488], ["Mg", 0.2301, 0.7139, 0.3035], ["Mg", 0.9596, 0.9127, 0.6519], ["O", 0.1, 0.0981, 0.522], ["Si", 0.3927, 0.8808, 0.7519], ["O", 0.9813, 0.5576, 0.7265], ["O", 0.8973, 0.7821, 0.3398], ["Si", 0.8437, 0.6401, 0.6243], ["O", 0.1742, 0.7955, 0.6672], ["O", 0.0719, 0.3292, 0.8343], ["N", 0.5041, 0.9162, 0.802], ["O", 0.6486, 0.2034, 0.7858], ["Mg", 0.8021, 0.4045, 0.572], ["O", 0.0651, 0.3216, 0.3675], ["O", 0.4495, 0.1571, 0.5481], ["Mg", 0.9407, 0.513, 0.8009], ["O", 0.6701, 0.059, 0.6857], ["Si", 0.7679, 0.1062, 0.4887], ["Mg", 0.5938, 0.4011, 0.504], ["O", 0.3562, 0.5264, 0.8183], ["O", 0.2844, 0.1931, 0.7786], ["O", 0.7843, 0.9115, 0.292], ["O", 0.0116, 0.4832, 0.4246], ["Si", 0.9323, 0.7944, 0.3995], ["O", 0.2964, 0.1224, 0.3325], ["O", 0.3977, 0.7523, 0.7246], ["N", 0.7927, 0.4368, 0.4989], ["Si", 0.1383, 0.7616, 0.8223], ["O", 0.7709, 0.2333, 0.6064], ["Si", 0.9519, 0.1833, 0.8058], ["N", 0.3148, 0.5048, 0.4066], ["O", 0.4201, 0.3178, 0.6149], ["Mg", 0.1658, 0.8237, 0.5925], ["O", 0.8006, 0.801, 0.4246], ["Mg", 0.1999, 0.0637, 0.4725], ["Mg", 0.9676, 0.6866, 0.2621], ["O", 0.6119, 0.0813, 0.5034], ["Si", 0.586, 0.5587, 0.2617], ["H", 0.0604, 0.5713, 0.2147], ["H", 0.2142, 0.8452, 0.2255], ["H", 0.787, 0.2823, 0.2498], ["H", 0.9167, 0.4572, 0.1932], ["H", 0.6184, 0.7092, 0.8888], ["H", 0.6475, 0.5868, 0.9111], ["H", 0.5822, 0.881, 0.9173], ["H", 0.7743, 0.7482, 0.9083]]}, "definitions": "The barrier for holes is the channel's valence edge less the insulator's, and that for electrons is the insulator's conduction edge less the channel's. By our own rule, the glass's valence edge passes over one filled level for every 20 anions, which in oxides usually puts it 0.2 to 0.7 eV under the highest, and with nitrogen can put it further. Its conduction edge passes over up to as many empty levels that are spread over fewer than ten atoms.", "run_times": ["r²SCAN and HSE06 on the channel in our DFT code, 2 runs (3 to 12 atoms): 8 to 30 s each on 16 vCPUs (AMD EPYC, Intel Xeon).", "melt, quench and vibrations of the glass with PET-MAD, 6 runs (124 atoms): 2,067 to 3,829 s each on 4 vCPUs (AMD EPYC).", "r²SCAN relaxation of the glass in our DFT code, 6 runs (124 atoms): 126 to 551 s each on 16 vCPUs (AMD EPYC, Intel Xeon).", "levels of the glass in our DFT code, once with HSE06 and twice with dielectric-dependent PBE0, 6 runs (124 atoms): 183 to 362 s each on 16 vCPUs (AMD EPYC, Intel Xeon).", "melt and quench of the film with PET-MAD, 16 runs (150 atoms): 918 to 3,457 s each on 4 vCPUs (AMD EPYC, Intel Xeon).", "relaxation of the sheet on the film with PET-MAD and D3, 16 runs (186 atoms): 494 to 1,458 s each on 4 vCPUs (AMD EPYC).", "r²SCAN+rVV10 relaxation of the stack in our DFT code, 16 runs (186 atoms): 57 to 361 s each on 16 vCPUs (AMD EPYC, Intel Xeon)."]}